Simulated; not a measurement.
{"formula": "RbSr2BiO5", "space_group": "Immm", "property": "band gap", "method": {"name": "HSE06, without phonons or spin–orbit coupling, but for the values that name the coupling", "program": "dft", "known_error": "In our tests on 150 semiconductors to which it gave 1 to 4 eV, HSE06 missed the measured gap by 0.3 eV on average, and was up to about 1 eV too narrow in ionic ones."}, "notes": ["HSE06's band edges were sought on its k-mesh, at points where the ground state's bands lie at or near their edges, and where its own levels pointed to a narrower gap. So a place that symmetry doesn't fix is usually taken from those bands, and is only rough.", "The change that spin–orbit coupling makes to the gap is from HSE06 made self-consistent with it.", "Coordinates of k are in the reciprocal axes of the conventional cell."], "structure": {"cell": {"a": 4.234, "b": 6.323, "c": 11.595}, "sites": [["Rb", "2a", 0, 0, 0], ["Sr", "4j", 0.5, 0, 0.2779], ["Bi", "2c", 0.5, 0.5, 0], ["O", "2d", 0.5, 0, 0.5], ["O", "8l", 0, 0.2202, 0.3642]], "relaxed_in": "r²SCAN", "starting_structure": "a calculated one from the Alexandria database"}, "values": {"band_gap_eV": 2.8, "gap_type": "indirect", "valence_top_at": "near k = (0.26, 0, 1)", "conduction_bottom_at": "Γ", "least_direct_gap_eV": 2.88, "least_direct_gap_at": "Γ", "band_gap_with_spin_orbit_eV": 2.84, "least_direct_gap_with_spin_orbit_eV": 2.92}, "ground_state": {"method": "r²SCAN", "program": "dft", "energy_above_hull_meV_per_atom": 0, "band_gap_eV": 1.81, "band_gap_with_spin_orbit_eV": 1.85, "magnetic_order": "none"}, "run_times": {"this_property": ["HSE06 single point with band energies (9 atoms, 72 k-points, bands at 2 k-points): 30 s on 16 vCPUs (Intel Xeon).", "HSE06 single point (9 atoms, 32 k-points): 4 s on 16 vCPUs (AMD EPYC).", "HSE06+SOC single point (9 atoms, 32 k-points): 20 s on 16 vCPUs (AMD EPYC).", "Together these used 14 vCPU-minutes."]}}